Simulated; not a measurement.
{"formula": "CePdGe", "space_group": "P6_3/mmc", "property": "band gap", "method": {"name": "HSE06, without phonons or spin–orbit coupling", "program": "dft", "known_error": "In our tests HSE06 closed several narrow gaps, of up to 0.3 eV, and an optical one of 0.75 eV. A zero can also be false where the real crystal has a lower symmetry."}, "notes": ["The remaining notes are on the crystal's structure and ground state.", "r²SCAN leaves the 4f electron of trivalent Ce at the Fermi level, which can make an insulator a metal. A partly filled 4f shell has several states in r²SCAN, and a calculation can end in one that is up to 0.1 eV per atom above the lowest."], "caution": "Some of these results are doubtful; see the notes after them.", "values": {"band_gap_eV": 0.0}, "structure": {"cell": {"a": 4.37, "c": 7.897}, "sites": [["Ce", "2a", 0, 0, 0], ["Pd", "2c", "1/3", "2/3", 0.25], ["Ge", "2d", "1/3", "2/3", 0.75]], "relaxed_in": "r²SCAN", "starting_structure": "a calculated one from the Alexandria database"}, "ground_state": {"method": "r²SCAN", "program": "dft", "energy_above_hull_meV_per_atom": 32, "band_gap_eV": 0.0, "magnetic_order": "antiferromagnetic"}, "notes_on_the_results": {"notes": ["HSE06's state is the lower of two that were found with the d or f orbitals filled differently, by 8 meV per atom.", "The remaining notes are on the crystal's structure and ground state.", "The crystal's relaxation began in space group P6_3mc with 6 atoms in the primitive cell, and ended within 0.03 Å of the higher symmetry of space group P6_3/mmc.", "The crystal lies 32 meV per atom above another structure of this formula, one from the Materials Project in space group Pnma.", "Only some starts reach its moments, and DFT often gives such a metal moments that the real one lacks, so this one's may not be real."]}, "run_times": {"this_property": ["HSE06 single point with band energies, 2 runs (12 atoms, 54 k-points, bands at 13 k-points, spin-polarised): 18 to 40 min each on 16 vCPUs (Intel Xeon).", "PBEsol+U single point, 2 runs (12 atoms, 8 k-points, spin-polarised): 18 s to 1.7 min each on 4 vCPUs (Intel Xeon).", "PBEsol+U search for the lowest filling of the orbitals (12 atoms, 8 k-points, spin-polarised, light settings): 56 s on 4 vCPUs (Intel Xeon).", "Together these used 15 vCPU-hours."]}}